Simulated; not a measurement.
{"formula": "ScNb5Mo6", "space_group": "Immm", "property": "electric field gradients and quadrupole couplings", "method": {"name": "r²SCAN", "program": "dft", "known_error": "In our tests on 74 crystals, 83 quadrupole couplings of various elements lay typically 10% from the measured ones, and within 25% four times in five, though small ones can be far off."}, "notes": ["The gradients are for atoms at rest. Vzz is the tensor's principal value of largest size. A coupling is the size of eQVzz/h, for the isotope's tabulated quadrupole moment Q (Stone, IAEA, INDC(NDS)-0833, 2021). A site's number counts its element's sites in the structure's order."], "caution": "Some of these results are doubtful; see the notes after them.", "values": {"sites": {"Sc": {"Vzz_1e21_V_per_m2": 0.42, "asymmetry": 0.66, "isotope": "45Sc", "quadrupole_coupling_size_MHz": 2.24, "highest_NQR_line_MHz": 0.457}, "Nb1": {"Vzz_1e21_V_per_m2": -2.1, "asymmetry": 0.93, "Vzz_axis": "along a", "isotope": "93Nb", "quadrupole_coupling_size_MHz": 16.2, "highest_NQR_line_MHz": 2.51}, "Nb2": {"Vzz_1e21_V_per_m2": 0.87, "asymmetry": 0.6, "Vzz_axis": "along c", "isotope": "93Nb", "quadrupole_coupling_size_MHz": 6.73, "highest_NQR_line_MHz": 1.09}, "Nb3": {"Vzz_1e21_V_per_m2": 0.6, "asymmetry": 0.53, "Vzz_axis": "along a", "isotope": "93Nb", "quadrupole_coupling_size_MHz": 4.65, "highest_NQR_line_MHz": 0.758}, "Mo1": {"Vzz_1e21_V_per_m2": 2.41, "asymmetry": 0.53, "isotope": "95Mo", "quadrupole_coupling_size_MHz": 1.28, "highest_NQR_line_MHz": 0.367}, "Mo2": {"Vzz_1e21_V_per_m2": 2.46, "asymmetry": 0.35, "isotope": "95Mo", "quadrupole_coupling_size_MHz": 1.31, "highest_NQR_line_MHz": 0.383}}}, "structure": {"cell": {"a": 4.569, "b": 6.47, "c": 13.694}, "sites": [["Sc", "2a", 0, 0, 0], ["Nb", "2d", 0.5, 0, 0.5], ["Nb", "4i", 0, 0, 0.3327], ["Nb", "4j", 0.5, 0, 0.1648], ["Mo", "4h", 0, 0.2408, 0.5], ["Mo", "8l", 0, 0.254, 0.1697]], "relaxed_in": "r²SCAN", "starting_structure": "a calculated one from the Alexandria database"}, "ground_state": {"method": "r²SCAN", "program": "dft", "energy_above_hull_meV_per_atom": 92, "magnetic_order": "none"}, "notes_on_the_results": {"notes": ["At Nb1, a coarser mesh of k-points changes the gradient by 7%.", "At Nb2, a coarser mesh of k-points changes the gradient by 15%.", "At Nb3, a coarser mesh of k-points changes the gradient by 22%.", "By Löwdin's projections, Nb1's d orbitals hold 4.29 electrons, and dxy + dx²−y² − (dxz + dyz)/2 − dz² is −0.02, with z along the axis of Vzz; Nb2's d orbitals hold 4.28 electrons, and dxy + dx²−y² − (dxz + dyz)/2 − dz² is −0.01, with z along the axis of Vzz; Nb3's d orbitals hold 4.28 electrons, and dxy + dx²−y² − (dxz + dyz)/2 − dz² is +0.02, with z along the axis of Vzz. These counts move charge from anions to cations, so they compare only between sites with like neighbours, and to about 0.03 electron. A positive imbalance makes Vzz more positive, but uneven p orbitals, which aren't counted, often outweigh it.", "At Sc, Mo1 and Mo2, a coarser mesh of k-points may change the gradient by up to a quarter, or by 0.04 × 10²¹ V/m² where it is small.", "Where the asymmetry is near 1, Vzz's sign and axis say little."]}, "run_times": {"this_property": ["r²SCAN single point with electric field gradients, 2 runs (12 atoms): 7 s (480 k-points) and 10 s (960 k-points) on 16 vCPUs (AMD EPYC).", "r²SCAN single point (12 atoms, 480 k-points): 13 s on 16 vCPUs (AMD EPYC).", "Together these used 8.0 vCPU-minutes."]}}